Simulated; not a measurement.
{"material": "amorphous SiO₂/largely crystalline HfO₂ with an oxide layer of 75% Ga and 25% Ba", "family": "dipole layers between amorphous silica and largely crystalline hafnia", "design": {"dopant": "Ga", "codopant": "Ba", "share": 25}, "added_cations_1e14_per_cm2": {"Ba": 1.81, "Ga": 5.44}, "method": "Learned potentials made this structure. NEP89 quenched the two films, and PET-MAD relaxed them, and then, with every mass set to 25 u, melted the middle of the stack at 5000 K, held it at 3200 K for 4.5 ps, cooled it to 1400 K in 9 ps and then to 100 K, and relaxed it. r²SCAN at 500 eV (PAW, Γ point, dipole correction) then relaxed it for up to 12 steps, towards 0.12 eV/Å. Atoms tagged 0 stayed where the potentials put them, and those tagged 2 moved as one body. The undoped stacks' and crystalline oxides' values were calculated beforehand in the DFT code, with the same PAW files. A threshold shift is the vacuum step of a blank, which is the same stack with a layer of HfO₂, less this stack's.", "check_against_measurements": "This method missed its check: for six elements, differences between mean shifts were 0.32 V off, where 0.25 was allowed and predicting no change gives 0.44. That supports a large change's direction, and not its size. The other quantities are unchecked. No measured shift was compared for Ba. No measured shift was compared for Ga.", "limits": "There is no silicon channel, gate metal or fixed charge, and the layer was put at the interface by hand. The potentials have no explicit long-range electrostatics. PET-MAD's energies favour large dipoles more than r²SCAN's do, so it probably exaggerates differences between layers. The slab's free faces can set its gap. The melt's height is fixed by an assumed volume for each oxide, which the added thickness mostly repeats.", "note": "This is one small glass. Its step scatters from glass to glass by 0.6 to 1.2 V, depending on the layer, so only the mean of many is a prediction. A state's shares are as the DFT code divides it among the atoms, and another division would give other shares.", "zero_of_the_shifts": "The blank only adds HfO₂ to HfO₂, which should shift nothing, yet its vacuum step lies 0.26 ± 0.05 V from that of the stack with no layer, for an unknown cause. So the zero of these shifts is unsure by about that much, and those from the blank were mostly more negative than the measured ones.", "threshold_shift_of_all_cells_V": {"mean": -0.39, "standard_error": 0.079, "cells": 128, "mean_from_the_stack_with_no_layer": -0.126}, "r2SCAN": {"vacuum_step_hafnia_less_silica_eV": -0.732, "slab_gap_eV": 3.621, "highest_filled_state_shares": {"O": 0.94, "Si": 0.0, "Hf": 0.04, "Ba": 0.0, "Ga": 0.02}, "lowest_empty_state_shares": {"O": 0.56, "Si": 0.02, "Hf": 0.15, "Ba": 0.03, "Ga": 0.24}, "threshold_shift_V": -0.663, "largest_force_left_eV_per_angstrom": 0.116, "dopants": {"Ba": {"effective_coordination_number": 5.65, "oxygen_bond_angstrom": 2.73, "share_of_its_oxygens_on_Si": 0.64, "share_of_its_oxygens_on_Hf": 0.36}, "Ga": {"effective_coordination_number": 3.96, "oxygen_bond_angstrom": 1.869, "share_of_its_oxygens_on_Si": 0.19, "share_of_its_oxygens_on_Hf": 0.76}}, "Si_O_Si_bridges": 46, "oxygens_on_one_Si": 5, "O_O_bonds": 0}, "structure_from_the_learned_potentials": {"cell_angstrom": [10.5, 10.5, 29.0], "elements": "O O Si O Si O O O O O Si Si O O O O O O O Si O O Si O O O O O Si O O O O Si O Si O Si O O Si O O O Si O O O Si O Si Si Si Si Si O O O O O O O O O Si Si Si Si O Si O Si O O O Hf O O O O O O O Hf Hf O O O O O Hf Hf O O O O O O Hf Hf O O Hf O Hf O O Hf Hf O Hf Hf O O Hf O Hf O O Hf O O O O O O Hf O Hf O O Hf O O O Hf O Hf Hf O O Hf Hf O O Ba O O Ga Ga Ga O O O O Ga Ba O O O O Ga Ga", "tags": "1110110010000111110001001100101010111010100110110100000000110000011111112122121211122221112122111121111112211221122212222121222211221112112221121111111111111111111", "positions_angstrom": [[2.747, 3.745, 11.93], [10.306, 4.0, 9.495], [1.65, 0.625, 9.472], [2.556, 7.418, 8.767], [10.27, 2.622, 10.355], [8.776, 2.187, 10.846], [2.048, 0.667, 7.94], [3.734, 3.728, 6.006], [1.481, 9.574, 9.936], [0.396, 8.59, 7.722], [4.088, 7.032, 8.416], [5.14, 9.681, 6.887], [4.251, 5.845, 7.329], [1.97, 1.256, 13.323], [5.903, 10.483, 12.38], [8.208, 4.358, 12.433], [0.245, 7.238, 9.885], [0.776, 5.664, 11.894], [7.866, 5.01, 7.617], [4.957, 4.532, 6.691], [5.914, 10.472, 8.089], [8.108, 0.094, 9.48], [1.022, 4.642, 8.58], [4.654, 8.32, 7.626], [6.22, 1.77, 10.574], [6.525, 8.883, 10.319], [7.579, 8.41, 7.918], [7.849, 2.363, 8.356], [7.792, 3.401, 13.653], [9.134, 9.117, 5.845], [9.112, 2.548, 14.006], [1.551, 3.405, 7.668], [7.237, 4.376, 9.957], [1.189, 8.236, 9.07], [7.584, 8.604, 12.885], [10.236, 6.893, 11.388], [5.007, 8.056, 12.165], [7.139, 3.821, 8.436], [3.337, 6.188, 11.815], [9.204, 5.132, 5.474], [2.202, 5.116, 11.316], [6.347, 9.361, 5.812], [3.873, 10.435, 6.214], [2.149, 5.019, 9.684], [6.326, 8.997, 11.952], [7.524, 7.031, 5.731], [6.114, 5.769, 11.804], [0.207, 1.345, 9.46], [2.306, 0.413, 6.356], [2.637, 1.323, 10.549], [7.704, 5.474, 6.069], [7.001, 9.549, 8.912], [0.225, 5.644, 5.862], [2.143, 3.384, 6.126], [7.676, 8.526, 6.292], [5.615, 3.677, 7.907], [6.231, 4.824, 5.662], [2.024, 1.841, 5.623], [4.876, 6.695, 9.762], [6.634, 2.376, 13.141], [0.423, 7.21, 5.406], [0.58, 5.734, 7.456], [1.295, 9.807, 5.69], [1.266, 4.502, 5.297], [0.193, 8.676, 6.13], [4.836, 6.652, 11.381], [7.57, 5.256, 11.281], [7.663, 1.61, 9.811], [8.698, 6.405, 11.099], [5.698, 1.555, 12.139], [4.17, 1.892, 12.619], [2.353, 2.147, 11.968], [9.157, 6.861, 21.868], [0.452, 5.466, 15.909], [7.408, 9.613, 23.642], [5.66, 8.324, 23.262], [2.093, 0.187, 18.086], [2.162, 4.341, 21.678], [5.452, 10.396, 17.977], [3.911, 1.931, 23.701], [7.956, 2.34, 16.77], [7.507, 2.975, 19.537], [7.378, 5.523, 19.992], [9.164, 3.082, 23.266], [0.409, 0.497, 22.168], [5.665, 4.332, 21.682], [0.413, 1.931, 23.695], [3.567, 8.176, 19.374], [7.684, 6.937, 16.125], [2.13, 2.846, 18.06], [9.158, 8.325, 23.261], [9.205, 9.153, 19.506], [3.905, 9.615, 23.636], [7.409, 7.173, 23.689], [5.531, 2.449, 18.063], [9.92, 7.958, 15.253], [4.044, 5.476, 20.015], [3.924, 0.226, 20.03], [7.409, 5.742, 22.162], [7.207, 1.324, 18.398], [7.26, 0.202, 20.042], [3.414, 8.248, 16.383], [5.496, 9.126, 19.579], [8.777, 5.039, 17.638], [2.015, 9.386, 19.666], [3.906, 7.175, 23.688], [3.909, 4.37, 23.634], [0.374, 1.312, 18.245], [7.968, 8.644, 14.898], [0.405, 9.616, 23.633], [3.908, 5.744, 22.162], [7.285, 6.734, 18.186], [6.225, 9.318, 15.444], [7.413, 1.929, 23.703], [3.91, 0.497, 22.174], [0.411, 4.372, 23.63], [1.536, 3.9, 16.377], [5.663, 9.583, 21.684], [2.16, 6.863, 21.864], [5.664, 3.079, 23.269], [2.162, 1.611, 21.88], [7.332, 8.234, 19.669], [5.659, 6.857, 21.872], [3.862, 2.965, 19.79], [2.157, 9.587, 21.678], [9.162, 4.336, 21.679], [2.162, 3.083, 23.264], [5.662, 1.608, 21.887], [3.804, 1.455, 18.37], [9.114, 0.219, 18.082], [9.16, 1.611, 21.882], [7.411, 0.494, 22.175], [0.373, 0.278, 20.062], [6.129, 4.958, 17.732], [0.48, 8.246, 19.676], [2.158, 8.327, 23.258], [0.491, 5.299, 19.98], [5.672, 4.037, 19.512], [0.408, 5.746, 22.156], [7.414, 4.369, 23.637], [9.153, 9.586, 21.682], [9.186, 4.38, 19.575], [2.388, 4.44, 19.532], [0.41, 7.176, 23.684], [10.282, 2.827, 19.25], [9.96, 0.135, 12.599], [9.153, 7.638, 18.091], [8.901, 10.434, 14.97], [9.596, 6.639, 16.495], [9.16, 1.617, 15.557], [3.332, 1.742, 14.498], [0.269, 2.199, 16.344], [7.216, 4.284, 14.864], [10.482, 8.1, 12.381], [2.686, 5.458, 17.713], [7.399, 4.14, 16.628], [1.642, 7.333, 14.319], [0.674, 2.516, 11.665], [3.902, 0.825, 15.971], [5.491, 7.589, 18.073], [2.825, 3.422, 15.062], [4.687, 9.612, 16.272], [3.698, 7.067, 17.8]]}, "structure_after_r2SCAN": {"cell_angstrom": [10.5, 10.5, 29.0], "elements": "O O Si O Si O O O O O Si Si O O O O O O O Si O O Si O O O O O Si O O O O Si O Si O Si O O Si O O O Si O O O Si O Si Si Si Si Si O O O O O O O O O Si Si Si Si O Si O Si O O O Hf O O O O O O O Hf Hf O O O O O Hf Hf O O O O O O Hf Hf O O Hf O Hf O O Hf Hf O Hf Hf O O Hf O Hf O O Hf O O O O O O Hf O Hf O O Hf O O O Hf O Hf Hf O O Hf Hf O O Ba O O Ga Ga Ga O O O O Ga Ba O O O O Ga Ga", "tags": "1110110010000111110001001100101010111010100110110100000000110000011111112122121211122221112122111121111112211221122212222121222211221112112221121111111111111111111", "positions_angstrom": [[2.74, 3.672, 11.932], [10.296, 3.998, 9.481], [1.603, 0.623, 9.452], [2.556, 7.418, 8.767], [10.241, 2.615, 10.341], [8.744, 2.188, 10.827], [2.048, 0.667, 7.94], [3.734, 3.728, 6.006], [1.433, 9.579, 9.939], [0.396, 8.59, 7.722], [4.088, 7.032, 8.416], [5.14, 9.681, 6.887], [4.251, 5.845, 7.329], [1.891, 1.098, 13.218], [5.992, 10.446, 12.368], [8.227, 4.324, 12.421], [0.264, 7.214, 9.877], [0.778, 5.585, 11.861], [7.866, 5.01, 7.617], [4.957, 4.532, 6.691], [5.914, 10.472, 8.089], [8.115, 0.08, 9.482], [1.022, 4.642, 8.58], [4.654, 8.32, 7.626], [6.168, 1.699, 10.497], [6.506, 8.856, 10.286], [7.579, 8.41, 7.918], [7.849, 2.363, 8.356], [7.756, 3.295, 13.564], [9.134, 9.117, 5.845], [8.994, 2.306, 13.87], [1.551, 3.405, 7.668], [7.21, 4.353, 9.961], [1.189, 8.236, 9.07], [7.546, 8.424, 12.793], [10.248, 6.823, 11.365], [4.941, 8.052, 12.101], [7.139, 3.821, 8.436], [3.348, 6.108, 11.806], [9.204, 5.132, 5.474], [2.214, 5.044, 11.305], [6.347, 9.361, 5.812], [3.873, 10.435, 6.214], [2.166, 4.989, 9.672], [6.3, 8.938, 11.914], [7.524, 7.031, 5.731], [6.128, 5.77, 11.808], [0.16, 1.341, 9.425], [2.306, 0.413, 6.356], [2.614, 1.332, 10.478], [7.704, 5.474, 6.069], [7.001, 9.549, 8.912], [0.225, 5.644, 5.862], [2.143, 3.384, 6.126], [7.676, 8.526, 6.292], [5.615, 3.677, 7.907], [6.231, 4.824, 5.662], [2.024, 1.841, 5.623], [4.875, 6.656, 9.75], [6.508, 2.422, 13.009], [0.423, 7.21, 5.406], [0.58, 5.734, 7.456], [1.295, 9.807, 5.69], [1.266, 4.502, 5.297], [0.193, 8.676, 6.13], [4.826, 6.615, 11.369], [7.573, 5.228, 11.28], [7.642, 1.596, 9.796], [8.716, 6.348, 11.054], [5.64, 1.487, 12.06], [4.095, 1.721, 12.544], [2.328, 2.074, 11.935], [8.999, 6.432, 21.75], [0.3, 5.135, 15.806], [7.249, 9.184, 23.523], [5.502, 7.895, 23.144], [1.946, -0.199, 17.95], [2.004, 3.912, 21.56], [5.302, 10.007, 17.86], [3.753, 1.502, 23.582], [7.751, 1.976, 16.616], [7.357, 2.573, 19.416], [7.217, 5.116, 19.882], [9.006, 2.653, 23.148], [0.251, 0.068, 22.049], [5.507, 3.903, 21.563], [0.255, 1.502, 23.577], [3.406, 7.774, 19.264], [7.536, 6.676, 16.046], [1.964, 2.471, 17.962], [9.0, 7.896, 23.142], [9.055, 8.771, 19.393], [3.747, 9.186, 23.518], [7.251, 6.744, 23.57], [5.373, 2.057, 17.973], [9.798, 7.65, 15.19], [3.89, 5.069, 19.895], [3.768, -0.18, 19.913], [7.251, 5.312, 22.044], [7.061, 0.934, 18.278], [7.09, -0.202, 19.914], [3.318, 7.886, 16.28], [5.349, 8.735, 19.47], [8.615, 4.675, 17.543], [1.859, 8.996, 19.541], [3.748, 6.746, 23.57], [3.751, 3.941, 23.515], [0.219, 0.917, 18.092], [7.893, 8.392, 14.809], [0.247, 9.187, 23.514], [3.75, 5.315, 22.044], [7.147, 6.369, 18.08], [6.124, 9.042, 15.313], [7.255, 1.5, 23.584], [3.752, 0.068, 22.056], [0.253, 3.942, 23.511], [1.403, 3.592, 16.297], [5.505, 9.154, 21.565], [2.002, 6.434, 21.746], [5.506, 2.65, 23.15], [2.004, 1.182, 21.761], [7.183, 7.84, 19.565], [5.501, 6.428, 21.753], [3.704, 2.563, 19.694], [1.999, 9.158, 21.56], [9.004, 3.907, 21.56], [2.004, 2.654, 23.146], [5.504, 1.179, 21.768], [3.64, 1.076, 18.274], [8.947, -0.157, 17.95], [9.002, 1.182, 21.764], [7.253, 0.065, 22.057], [0.224, -0.108, 19.926], [5.959, 4.587, 17.627], [0.329, 7.859, 19.601], [2.0, 7.898, 23.139], [0.335, 4.876, 19.866], [5.52, 3.638, 19.403], [0.25, 5.317, 22.038], [7.256, 3.94, 23.518], [8.995, 9.157, 21.563], [9.026, 3.974, 19.468], [2.234, 4.037, 19.429], [0.252, 6.746, 23.566], [10.091, 2.42, 19.087], [9.897, -0.004, 12.463], [9.028, 7.27, 17.997], [8.83, 10.173, 14.832], [9.432, 6.292, 16.379], [9.02, 1.36, 15.419], [3.239, 1.469, 14.438], [0.119, 1.888, 16.228], [7.231, 4.134, 14.815], [10.491, 8.005, 12.385], [2.53, 5.083, 17.603], [7.235, 3.779, 16.553], [1.546, 7.102, 14.344], [0.656, 2.485, 11.637], [3.77, 0.473, 15.861], [5.347, 7.212, 17.972], [2.743, 3.129, 15.034], [4.579, 9.259, 16.161], [3.568, 6.679, 17.699]]}, "run_times": ["melt and quench of 2 cells with the learned potential PET-MAD, 64 runs (163 atoms): 2,168 to 7,586 s each on 4 vCPUs (AMD EPYC, Intel Xeon).", "r²SCAN relaxation, 128 runs (163 atoms): 116 to 710 s each on 16 vCPUs (AMD EPYC, Intel Xeon).", "HSE06 single point, 4 runs (163 atoms): 454 to 679 s each on 16 vCPUs (AMD EPYC)."]}